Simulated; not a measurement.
{"formula": "HgCdTeSe", "space_group": "R3m", "property": "Seebeck coefficient against doping and temperature", "of": {"carriers": "electrons"}, "method": {"name": "Boltzmann equation at a constant relaxation time, on HSE06's bands with spin–orbit coupling, as our own script fitted them to its levels and r²SCAN's", "program": "The DFT code and BoltzTraP2 26.3.1", "known_error": "In our tests on five undoped semimetals at 300 K, it had the wrong sign in two, and missed the measured coefficients by 8 to 79 μV/K, while it gave another, Fe₂VAl, a false gap of about 1 eV. In later tests with the DFT code on ScAs and WSi₂, whose bands overlap by over 1 eV, it had the right signs, and missed their small coefficients by up to 7 μV/K. In our tests on 16 doped crystals with gaps under 1 eV in r²SCAN, it missed 66 measured coefficients by 20 μV/K in the median, and nine in ten by under 70."}, "notes": ["BoltzTraP2 interpolated the bands from 135 k-points that symmetry leaves distinct, and misses further points near the edges by about 7 meV.", "The undoped values hang on the gap, and the coefficient above all on the assumption that electrons and holes have the same relaxation time. At 300 K they hold only for a perfect crystal, since a real one's defects can outnumber so few carriers.", "Each mass is that of one parabolic band with as many electrons and the same conductivity or Seebeck coefficient. Those are of the electrons alone, and count the undoped crystal's own among them.", "The values without an axis are for grains of all orientations side by side.", "While one sign of carrier conducts, the coefficient depends on how the relaxation time changes with energy, and not on its length. The second set of values has scattering in proportion to the density of states, which in doped crystals missed measurements by more, nearly always falling short, and sometimes had the wrong sign.", "Doping only moves the Fermi level in the static crystal's bands, which is crude at 10²¹ per cm³. Phonon drag and polarons are left out, and whether the crystal can be so doped or so heated isn't calculated."], "caution": "Some of these results are doubtful; see the notes after them.", "values": {"net_doping_per_cm3": [1e+18, 1e+19, 1e+20, 1e+21], "seebeck_coefficient_microvolt_per_K": {"300 K": [-115, -43, null, null], "600 K": [-122, -86, null, null], "900 K": [-89, -115, null, null]}, "seebeck_coefficient_with_scattering_by_density_of_states_microvolt_per_K": {"300 K": [-50, -5, null, null], "600 K": [-89, -18, null, null], "900 K": [-82, -37, null, null]}, "seebeck_coefficient_by_axis_microvolt_per_K": {"a": {"300 K": [-111, -42, null, null], "600 K": [-104, -83, null, null], "900 K": [-60, -108, null, null]}, "c": {"300 K": [-128, -48, null, null], "600 K": [-181, -95, null, null], "900 K": [-178, -134, null, null]}}, "conductivity_over_relaxation_time_1e18_per_ohm_m_s": {"300 K": [0.5, 2.9, null, null], "600 K": [0.66, 2.8, null, null], "900 K": [1.3, 2.7, null, null]}, "conductivity_over_relaxation_time_by_axis_1e18_per_ohm_m_s": {"a": {"300 K": [0.58, 3.1, null, null], "600 K": [0.75, 3.0, null, null], "900 K": [1.5, 2.9, null, null]}, "c": {"300 K": [0.36, 2.5, null, null], "600 K": [0.47, 2.4, null, null], "900 K": [0.96, 2.4, null, null]}}, "undoped_seebeck_coefficient_microvolt_per_K": {"300 K": -102, "600 K": -79, "900 K": -72}, "undoped_seebeck_coefficient_with_scattering_by_density_of_states_microvolt_per_K": {"300 K": -192, "600 K": -113, "900 K": -88}, "undoped_seebeck_coefficient_by_axis_microvolt_per_K": {"a": {"300 K": -72, "600 K": -48, "900 K": -40}, "c": {"300 K": -243, "600 K": -195, "900 K": -181}}, "undoped_conductivity_over_relaxation_time_1e18_per_ohm_m_s": {"300 K": 0.072, "600 K": 0.5, "900 K": 1.2}, "undoped_conductivity_over_relaxation_time_by_axis_1e18_per_ohm_m_s": {"a": {"300 K": 0.088, "600 K": 0.59, "900 K": 1.4}, "c": {"300 K": 0.039, "600 K": 0.32, "900 K": 0.86}}, "undoped_carriers_of_each_sign_per_cm3": {"300 K": 8.8e+16, "600 K": 9.7e+17, "900 K": 3.2e+18}, "fermi_level_above_the_conduction_band_bottom_eV": {"300 K": [0.08, 0.27, null, null], "600 K": [0.07, 0.25, null, null], "900 K": [0.1, 0.23, null, null]}, "conductivity_mass_in_electron_masses": {"300 K": [0.056, 0.096, null, null], "600 K": [0.071, 0.1, null, null], "900 K": [0.092, 0.11, null, null]}, "seebeck_mass_in_electron_masses": {"300 K": [0.043, 0.068, null, null], "600 K": [0.052, 0.071, null, null], "900 K": [0.065, 0.077, null, null]}, "highest_power_factor_over_relaxation_time_1e10_W_per_m_K2_s": {"300 K": 0.67, "600 K": 2.1, "900 K": 4.3}, "doping_at_that_power_factor_per_cm3": {"300 K": 1e+18, "600 K": 1e+19, "900 K": 4e+19}, "seebeck_coefficient_at_that_power_factor_microvolt_per_K": {"300 K": -105, "600 K": -83, "900 K": -79}, "with_a_coefficient_of_at_least_100_microvolt_per_K": {"highest_power_factor_over_relaxation_time_1e10_W_per_m_K2_s": {"600 K": 2.0, "900 K": 4.1}, "doping_at_that_power_factor_per_cm3": {"600 K": 7e+18, "900 K": 2e+19}, "seebeck_coefficient_at_that_power_factor_microvolt_per_K": {"600 K": -100, "900 K": -100}}, "gap_of_these_bands_eV": 0.1}, "structure": {"cell": {"a": 4.474, "c": 21.856}, "sites": [["Hg", "3a", 0, 0, 0], ["Cd", "3a", 0, 0, 0.4892], ["Te", "3a", 0, 0, 0.6189], ["Se", "3a", 0, 0, 0.122]], "relaxed_in": "r²SCAN+rVV10", "starting_structure": "a calculated one from the Alexandria database"}, "ground_state": {"method": "r²SCAN+rVV10", "program": "dft", "energy_above_hull_meV_per_atom": 41, "magnetic_order": "none"}, "notes_on_the_results": {"notes": ["The bands are r²SCAN's, corrected by a fit to HSE06's own levels at 80 k-points. Near the edges the fit misses a point that is left out of it by about 19 meV, on average.", "The bands have a gap of 0.10 eV, against next to no gap or overlap in r²SCAN with spin–orbit coupling. A narrow gap or an overlap can change much with the method, and these results with it.", "Within 0.3 eV of their bottom, the conduction bands have minima at Γ (one valley).", "If the real crystal has a gap, even HSE06 may leave it too narrow or closed, since the structure was relaxed without one, which can move the bonds that set it.", "The undoped crystal's own electrons and holes change the coefficient by 10 μV/K or more up to 10¹⁸ per cm³ at 600 K and up to 10¹⁹ at 900 K, and the second set's often at heavier doping and lower temperature too. Those values hang on the gap, and on giving electrons and holes the same relaxation time.", "A null Seebeck coefficient at one doping is where the Fermi level would lie over 0.5 eV beyond the gap, which wasn't calculated.", "The highest power factor is sought among the dopings of 10¹⁷ to 10²¹ per cm³ that give the coefficient the carriers' own sign, and leave the Fermi level within 0.5 eV of the gap. At 600 and 900 K its coefficient is under 100 μV/K in size, so the carriers' own conduction of heat would leave a poor thermoelectric.", "The remaining notes are on the crystal's structure and ground state.", "The ground state's bands, in r²SCAN+rVV10, touch or overlap only slightly, and that functional can close a real gap."]}, "run_times": {"this_property": ["r²SCAN single point, 2 runs (4 atoms): 7 s (108 k-points) and 29 s (1,728 k-points) on 4 vCPUs (AMD EPYC).", "r²SCAN single point with band energies, 2 runs (4 atoms, 392 k-points): 11 s (bands at 3 k-points) and 26 s (bands at 180 k-points) on 4 vCPUs (AMD EPYC).", "r²SCAN single point with band energies (4 atoms, 392 k-points, bands at 663 k-points): 16 s on 16 vCPUs (AMD EPYC).", "r²SCAN+SOC single point with band energies, 5 runs (4 atoms, 500 k-points): from 17 s (bands at 8 k-points) to 29 s (bands at 63 k-points) on 16 vCPUs (AMD EPYC), summing to 1.8 min.", "Gaussian-process model of a hybrid's correction to the bands, 5 runs: 1 s each on 4 vCPUs (AMD EPYC), summing to 5 s.", "HSE06+SOC single point with band energies, 4 runs (4 atoms, 49 k-points, light settings): from 82 s (bands at 17 k-points) to 96 s (bands at 21 k-points) on 16 vCPUs (AMD EPYC), summing to 5.9 min.", "BoltzTraP2, band interpolation and Boltzmann transport (4 atoms, 8 bands, 135 irreducible k-points): 10 s on 4 vCPUs (AMD EPYC).", "BoltzTraP2, band interpolation and search for valleys (4 atoms, 8 bands, 135 irreducible k-points): 9 s on 4 vCPUs (AMD EPYC).", "Together these used 2.2 vCPU-hours."]}}